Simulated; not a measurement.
{"formula": "Ba3MnSb2O9", "space_group": "C2/c", "property": "band gap and magnetic moments under pressure", "method": {"name": "r²SCAN+U (U = 1.7 eV on Mn), from cells of slightly less and more volume with the shape and atoms relaxed, at 0 K", "program": "dft", "known_error": "In our tests of r²SCAN on nine mostly stiff crystals without moments, the gap's dE/d ln V was on average 1.0 eV from the measured one and its dE/dP 7 meV per GPa, though a soft crystal's error per GPa can be many times that, and those tests say nothing of a magnet's slopes."}, "notes": ["The slopes leave out spin–orbit coupling, which can change them.", "The remaining notes are on the crystal's structure and ground state.", "In our tests on oxides of divalent Mn or Ni, the gap in r²SCAN with a U was mostly too narrow, by up to 1.8 eV.", "r²SCAN+U can choose the wrong magnetic order, or give one to a crystal that really has none."], "caution": "Some of these results are doubtful; see the notes after them.", "structure": {"cell": {"a": 5.917, "b": 10.242, "c": 14.63, "beta": 90.76}, "sites": [["Ba", "4e", 0, 0.0014, 0.25], ["Ba", "8f", 0.0052, 0.333, 0.5889], ["Mn", "4a", 0, 0, 0], ["Sb", "8f", 0.0087, 0.3337, 0.1526], ["O", "4e", 0, 0.4813, 0.25], ["O", "8f", 0.0188, 0.171, 0.0858], ["O", "8f", 0.2245, 0.4144, 0.4219], ["O", "8f", 0.2209, 0.2602, 0.2555], ["O", "8f", 0.2382, 0.0855, 0.9076]], "relaxed_in": "r²SCAN+U (U = 1.7 eV on Mn)", "starting_structure": "a calculated one from the Materials Project"}, "values": {"gap_slope_with_pressure_meV_per_GPa": -27.6, "gap_slope_with_log_volume_eV": 3.01, "least_direct_gap_slope_with_log_volume_eV": 3.01, "log_moment_slope_with_log_volume": 0.06, "hydrostatic_bulk_modulus_GPa": 109}, "ground_state": {"method": "r²SCAN+U", "program": "dft", "energy_above_hull_meV_per_atom": 0, "band_gap_eV": 2.27, "band_gap_with_spin_orbit_eV": 2.27, "magnetic_order": "antiferromagnetic"}, "notes_on_the_results": {"notes": ["With 2% less and more volume (steps of 0.02 in ln V), and the shape and atoms relaxed, in the same magnetic order, the pressure changes by +2.29 and −2.08 GPa, which is a bulk modulus of 109 GPa. Each 1% of volume changes a by 0.36%, b by 0.35% and c by 0.29%, and the angles too.", "The r²SCAN+U gap changes by −60 meV when squeezed and by +60 meV when stretched, so dE/d ln V is 3.01 eV and dE/dP is −27.6 meV per GPa.", "The gap stays direct, so the least direct gap has nearly the same slope.", "The integral of the spin density's size, which is 0.33 μB per atom, changes by −0.13% when squeezed and by +0.12% when stretched, so d ln m/d ln V is 0.06.", "Its elastic constants didn't settle whether the structure is mechanically stable, and these results are for it with its symmetry kept.", "The remaining notes are on the crystal's structure and ground state.", "A non-collinear magnetic order, of which none was calculated, is likely to be lower."]}, "run_times": {"this_property": ["r²SCAN+U relaxation in a fixed cell, 7 runs (60 atoms, 48 k-points, spin-polarised): from 87 s (1 step) to 3.7 min (5 steps) on 16 vCPUs (AMD EPYC), summing to 16 min.", "r²SCAN+U single point with band energies, 3 runs (60 atoms, 48 k-points, bands at 36 k-points, spin-polarised): 93 s to 1.8 min each on 16 vCPUs (AMD EPYC), summing to 5.0 min.", "Together these used 5.7 vCPU-hours."]}}